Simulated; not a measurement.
{"formula": "Mg2Ge2As3P", "space_group": "C2", "property": "Seebeck coefficient against doping and temperature", "of": {"carriers": "electrons"}, "method": {"name": "Boltzmann equation at a constant relaxation time, on r²SCAN's bands with spin–orbit coupling", "program": "The DFT code and BoltzTraP2 26.3.1"}, "notes": ["BoltzTraP2 interpolated the bands from 564 k-points that symmetry leaves distinct, and misses further points near the edges by about 2 meV.", "Each mass is that of one parabolic band with as many electrons and the same conductivity or Seebeck coefficient.", "The values without an axis are for grains of all orientations side by side. In so low a symmetry the axes are the conductivity's principal ones, which are found anew at each doping and temperature.", "While one sign of carrier conducts, the coefficient depends on how the relaxation time changes with energy, and not on its length. The second set of values has scattering in proportion to the density of states, which in doped crystals missed measurements by more, nearly always falling short, and sometimes had the wrong sign.", "Doping only moves the Fermi level in the static crystal's bands, which is crude at 10²¹ per cm³. Phonon drag and polarons are left out, and whether the crystal can be so doped or so heated isn't calculated.", "The remaining notes are on the crystal's structure and ground state.", "The gap in r²SCAN is typically 20 to 30% too narrow, by our tests."], "caution": "Some of these results are doubtful; see the notes after them.", "values": {"net_doping_per_cm3": [1e+18, 1e+19, 1e+20, 1e+21], "seebeck_coefficient_microvolt_per_K": {"300 K": [-383, -250, -159, -67], "600 K": [-628, -435, -262, -118], "900 K": [-715, -518, -326, -154]}, "seebeck_coefficient_with_scattering_by_density_of_states_microvolt_per_K": {"300 K": [-217, -51, 24, -18], "600 K": [-399, -206, -48, -27], "900 K": [-508, -312, -130, -39]}, "seebeck_coefficient_by_axis_microvolt_per_K": {"best conducting": {"300 K": [-384, -252, -157, -67], "600 K": [-624, -430, -257, -117], "900 K": [-708, -517, -326, -154]}, "second": {"300 K": [-390, -255, -157, -62], "600 K": [-628, -435, -261, -111], "900 K": [-715, -511, -319, -159]}, "third": {"300 K": [-375, -242, -163, -72], "600 K": [-632, -440, -270, -125], "900 K": [-723, -526, -335, -150]}}, "conductivity_over_relaxation_time_1e18_per_ohm_m_s": {"300 K": [0.12, 0.99, 7.0, 52], "600 K": [0.066, 0.65, 6.0, 47], "900 K": [0.051, 0.51, 4.9, 41]}, "conductivity_over_relaxation_time_by_axis_1e18_per_ohm_m_s": {"best conducting": {"300 K": [0.13, 1.1, 7.6, 53], "600 K": [0.07, 0.69, 6.2, 48], "900 K": [0.052, 0.52, 5.0, 42]}, "second": {"300 K": [0.12, 1.0, 7.3, 53], "600 K": [0.068, 0.67, 6.1, 47], "900 K": [0.052, 0.52, 5.0, 41]}, "third": {"300 K": [0.11, 0.91, 6.1, 50], "600 K": [0.061, 0.6, 5.5, 46], "900 K": [0.048, 0.48, 4.7, 40]}}, "undoped_seebeck_coefficient_microvolt_per_K": {"900 K": -160}, "undoped_seebeck_coefficient_with_scattering_by_density_of_states_microvolt_per_K": {"900 K": -181}, "undoped_seebeck_coefficient_by_axis_microvolt_per_K": {"best conducting": {"900 K": -24}, "second": {"900 K": -226}, "third": {"900 K": -251}}, "undoped_conductivity_over_relaxation_time_1e18_per_ohm_m_s": {"900 K": 0.001}, "undoped_conductivity_over_relaxation_time_by_axis_1e18_per_ohm_m_s": {"best conducting": {"900 K": 0.0011}, "second": {"900 K": 0.00098}, "third": {"900 K": 0.00094}}, "undoped_carriers_of_each_sign_per_cm3": {"900 K": 1.1e+16}, "fermi_level_above_the_conduction_band_bottom_eV": {"300 K": [-0.02, 0.04, 0.12, 0.26], "600 K": [-0.18, -0.06, 0.07, 0.24], "900 K": [-0.37, -0.19, -0.01, 0.2]}, "conductivity_mass_in_electron_masses": {"300 K": [0.23, 0.28, 0.4, 0.54], "600 K": [0.42, 0.43, 0.47, 0.6], "900 K": [0.56, 0.56, 0.58, 0.69]}, "seebeck_mass_in_electron_masses": {"300 K": [0.42, 0.68, 1.4, 2.3], "600 K": [1.4, 1.5, 1.7, 2.2], "900 K": [1.9, 1.9, 1.9, 2.1]}, "highest_power_factor_over_relaxation_time_1e10_W_per_m_K2_s": {"300 K": 24, "600 K": 67, "900 K": 98}, "doping_at_that_power_factor_per_cm3": {"300 K": 7e+20, "600 K": 7e+20, "900 K": 9e+20}, "seebeck_coefficient_at_that_power_factor_microvolt_per_K": {"300 K": -82, "600 K": -135, "900 K": -162}, "with_a_coefficient_of_at_least_100_microvolt_per_K": {"highest_power_factor_over_relaxation_time_1e10_W_per_m_K2_s": {"300 K": 24}, "doping_at_that_power_factor_per_cm3": {"300 K": 4e+20}, "seebeck_coefficient_at_that_power_factor_microvolt_per_K": {"300 K": -100}}, "gap_of_these_bands_eV": 1.43}, "structure": {"cell": {"a": 12.411, "b": 5.931, "c": 5.892, "beta": 117.86}, "sites": [["Mg", "4c", 0.1209, 0, 0.8637], ["Ge", "4c", 0.1235, 0.488, 0.3786], ["As", "2a", 0, 0.7149, 0], ["As", "4c", 0.2501, 0.7412, 0.727], ["P", "2b", 0, 0.2741, 0.5]], "relaxed_in": "r²SCAN", "starting_structure": "a calculated one from the Open Quantum Materials Database"}, "ground_state": {"method": "r²SCAN", "program": "dft", "energy_above_hull_meV_per_atom": 12, "magnetic_order": "none"}, "notes_on_the_results": {"notes": ["The bands have a gap of 1.43 eV, against a gap of 1.46 eV without spin–orbit coupling.", "Within 0.3 eV of their bottom, the conduction bands have minima at Γ (one valley), at a point near k = (0.86, 0, 0.14) (2 valleys, 0.09 eV higher), at the zone-boundary point k = (0.5, 0.5, −0.5) (2 valleys, 0.09 eV higher), at the zone-boundary point k = (1, 0, 0) (one valley, 0.15 eV higher) and further off at other points. Here k is in the reciprocal axes of the conventional cell. Valleys with a barrier of under 15 meV between them count as one.", "The undoped values hang on the gap, and the coefficient above all on the assumption that electrons and holes have the same relaxation time. At 900 K they hold only for a perfect crystal, since a real one's defects can outnumber so few carriers. At 300 and 600 K the gap is too wide for the sums to give them.", "The highest power factor is sought among the dopings of 10¹⁷ to 10²¹ per cm³ that give the coefficient the carriers' own sign, and leave the Fermi level within 0.5 eV of the gap. At 300 K its coefficient is under 100 μV/K in size, so the carriers' own conduction of heat would leave a poor thermoelectric."], "on_the_method": {"known_error": "In our only tests with gaps over 1 eV in r²SCAN, on three oxides and TiCoSb, whose gaps reach 2.2 eV, it fell short of all 14 measured coefficients, typically by a third."}}, "run_times": {"this_property": ["r²SCAN+SOC single point with band energies, 4 runs (8 atoms, 60 k-points): from 20 s (bands at 58 k-points) to 84 s (bands at 261 k-points) on 16 vCPUs (AMD EPYC), summing to 3.1 min.", "BoltzTraP2, band interpolation and Boltzmann transport (8 atoms, 16 bands, 564 irreducible k-points): 26 s on 4 vCPUs (AMD EPYC).", "BoltzTraP2, band interpolation and search for valleys (8 atoms, 16 bands, 564 irreducible k-points): 21 s on 4 vCPUs (AMD EPYC).", "Together these used 52 vCPU-minutes."]}}